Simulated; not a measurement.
{"formula": "ScAuSi", "space_group": "P-6m2", "property": "Seebeck coefficient against doping and temperature", "of": {"carriers": "holes"}, "method": {"name": "Boltzmann equation at a constant relaxation time, on r²SCAN's bands with spin–orbit coupling", "program": "The DFT code and BoltzTraP2 26.3.1", "known_error": "In our tests on six undoped semimetals at 300 K, it had the wrong sign in four, and missed the measured coefficients by 9 to 177 μV/K. In later tests with the DFT code on ScAs and WSi₂, whose bands overlap by over 1 eV, it had the right signs, and missed their small coefficients by up to 7 μV/K. Our only test on a doped crystal whose bands overlap by over 0.1 eV in r²SCAN was Cu₃SbSe₄, which is really a semiconductor, and there it missed measured coefficients by up to 340 μV/K."}, "notes": ["BoltzTraP2 interpolated the bands from 537 k-points that symmetry leaves distinct, and misses further points near the edges by about 2 meV.", "Each mass is that of one parabolic band with as many holes and the same conductivity or Seebeck coefficient. Those are of the holes alone, and count the undoped crystal's own among them.", "The values without an axis are for grains of all orientations side by side.", "While one sign of carrier conducts, the coefficient depends on how the relaxation time changes with energy, and not on its length. The second set of values has scattering in proportion to the density of states, which in doped crystals missed measurements by more, nearly always falling short, and sometimes had the wrong sign. Among undoped semimetals it had the measured sign in CoSi, NbP, NbAs, TaAs and ScAs, but on r²SCAN's bands not in Fe₂VAl.", "Doping only moves the Fermi level in the static crystal's bands, which is crude at 10²¹ per cm³. Phonon drag and polarons are left out, and whether the crystal can be so doped or so heated isn't calculated."], "caution": "Some of these results are doubtful; see the notes after them.", "values": {"net_doping_per_cm3": [1e+18, 1e+19, 1e+20, 1e+21], "seebeck_coefficient_microvolt_per_K": {"300 K": [-3, -3, 0, 6], "600 K": [0, 1, 5, 14], "900 K": [10, 11, 14, 25]}, "seebeck_coefficient_with_scattering_by_density_of_states_microvolt_per_K": {"300 K": [59, 59, 58, -11], "600 K": [89, 88, 82, -19], "900 K": [71, 71, 65, -17]}, "seebeck_coefficient_by_axis_microvolt_per_K": {"a": {"300 K": [8, 8, 9, 6], "600 K": [17, 17, 19, 13], "900 K": [27, 27, 28, 24]}, "c": {"300 K": [-41, -40, -37, 8], "600 K": [-65, -64, -58, 21], "900 K": [-63, -63, -56, 34]}}, "conductivity_over_relaxation_time_1e18_per_ohm_m_s": {"300 K": [42, 42, 42, 73], "600 K": [45, 45, 46, 71], "900 K": [51, 51, 51, 69]}, "conductivity_over_relaxation_time_by_axis_1e18_per_ohm_m_s": {"a": {"300 K": [49, 49, 50, 96], "600 K": [54, 55, 56, 93], "900 K": [62, 62, 64, 90]}, "c": {"300 K": [29, 28, 26, 27], "600 K": [27, 27, 26, 27], "900 K": [28, 28, 27, 28]}}, "undoped_seebeck_coefficient_microvolt_per_K": {"300 K": -3, "600 K": 0, "900 K": 10}, "undoped_seebeck_coefficient_with_scattering_by_density_of_states_microvolt_per_K": {"300 K": 59, "600 K": 89, "900 K": 71}, "undoped_seebeck_coefficient_by_axis_microvolt_per_K": {"a": {"300 K": 8, "600 K": 17, "900 K": 27}, "c": {"300 K": -41, "600 K": -65, "900 K": -63}}, "undoped_conductivity_over_relaxation_time_1e18_per_ohm_m_s": {"300 K": 42, "600 K": 45, "900 K": 51}, "undoped_conductivity_over_relaxation_time_by_axis_1e18_per_ohm_m_s": {"a": {"300 K": 49, "600 K": 54, "900 K": 62}, "c": {"300 K": 29, "600 K": 27, "900 K": 28}}, "undoped_carriers_of_each_sign_per_cm3": {"300 K": 3.1e+20, "600 K": 3.7e+20, "900 K": 4.7e+20}, "fermi_level_below_the_valence_band_top_eV": {"300 K": [0.38, 0.38, 0.4, 0.76], "600 K": [0.43, 0.43, 0.44, 0.75], "900 K": [0.48, 0.48, 0.5, 0.74]}, "conductivity_mass_in_electron_masses": {"300 K": [0.26, 0.26, 0.27, 0.39], "600 K": [0.28, 0.28, 0.28, 0.4], "900 K": [0.3, 0.3, 0.31, 0.42]}, "seebeck_mass_in_electron_masses": {"300 K": [0.34, 0.34, 0.34, 0.21], "600 K": [0.35, 0.35, 0.35, 0.24], "900 K": [0.35, 0.35, 0.35, 0.31]}, "highest_power_factor_over_relaxation_time_1e10_W_per_m_K2_s": {"300 K": 1.2, "600 K": 3.2, "900 K": 4.5}, "doping_at_that_power_factor_per_cm3": {"300 K": 6e+20, "600 K": 6e+20, "900 K": 8e+20}, "seebeck_coefficient_at_that_power_factor_microvolt_per_K": {"300 K": 15, "600 K": 24, "900 K": 27}, "overlap_of_these_bands_eV": 0.52}, "structure": {"cell": {"a": 4.222, "c": 6.87}, "sites": [["Sc", "1a", 0, 0, 0], ["Sc", "1b", 0, 0, 0.5], ["Au", "2h", "1/3", "2/3", 0.2146], ["Si", "2i", "2/3", "1/3", 0.296]], "relaxed_in": "r²SCAN", "starting_structure": "a measured one from the Crystallography Open Database"}, "ground_state": {"method": "r²SCAN", "program": "dft", "energy_above_hull_meV_per_atom": 0, "magnetic_order": "none"}, "notes_on_the_results": {"notes": ["The undoped crystal's own electrons and holes change the coefficient by 10 μV/K or more up to 10²⁰ per cm³ at 300 K, up to 10²⁰ at 600 K and up to 10²⁰ at 900 K, and the second set's often at heavier doping and lower temperature too. Those values, of which some even have their sign reversed, hang on the overlap, and on giving electrons and holes the same relaxation time. r²SCAN can close a real gap. HSE06 gives these bands no gap.", "The bands have an overlap of 0.52 eV, against an overlap of 0.52 eV without spin–orbit coupling. A narrow gap or an overlap can change much with the method, and these results with it.", "Within 0.3 eV of their top, the valence bands have maxima at a point near k = (0.02, 0.01, 0.03) (one valley). Here k is in the reciprocal axes of the conventional cell. Valleys with a barrier of under 15 meV between them count as one.", "If the real crystal has a gap, even HSE06 may leave it too narrow or closed, since the structure was relaxed without one, which can move the bonds that set it.", "The undoped values hang on the overlap, and the coefficient above all on the assumption that electrons and holes have the same relaxation time. At 300 K the two sets disagree even in its sign, so the bands alone don't settle it.", "The highest power factor is sought among the dopings of 10¹⁷ to 10²¹ per cm³ that give the coefficient the carriers' own sign, and leave the Fermi level within 0.5 eV of the overlap. At 300, 600 and 900 K its coefficient is under 100 μV/K in size, so the carriers' own conduction of heat would leave a poor thermoelectric.", "The remaining notes are on the crystal's structure and ground state.", "Spin–orbit coupling takes the ground state's density of states at the Fermi level from 0.12 to 0.15 per eV per atom."]}, "run_times": {"this_property": ["r²SCAN+SOC single point with band energies, 4 runs (6 atoms, 600 k-points): from 16 s (bands at 48 k-points) to 35 s (bands at 237 k-points) on 16 vCPUs (AMD EPYC), summing to 99 s.", "BoltzTraP2, band interpolation and Boltzmann transport (6 atoms, 20 bands, 537 irreducible k-points): 48 s on 4 vCPUs (Intel Xeon).", "BoltzTraP2, band interpolation and search for valleys (6 atoms, 20 bands, 537 irreducible k-points): 30 s on 4 vCPUs (Intel Xeon).", "Together these used 32 vCPU-minutes."]}}